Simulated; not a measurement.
{"formula": "C17H13N", "space_group": "C2/c", "property": "spin–orbit splittings at the band edges", "method": {"name": "r²SCAN with spin–orbit coupling", "program": "dft", "known_error": "In our tests on 11 semiconductors with no atom heavier than tellurium, r²SCAN's split-off energies were typically 5% under the measured ones (in Carrier and Wei, arXiv:cond-mat/0403409), while its gaps are usually too narrow, and its spin splittings have had only one test against measurement (Sakano et al., arXiv:1205.3005)."}, "notes": ["The bands, and so the gap, were made self-consistent with spin–orbit coupling, with no atom moved.", "The crystal has an inversion, which with time reversal keeps every level twofold, so no band's spins are split.", "The remaining notes are on the crystal's structure and ground state.", "A measured crystal that otherwise matches it is reported with a distortion to a lower symmetry, which the calculated one lacks.", "In a crystal of molecules, the gap in r²SCAN+rVV10 was typically 35 to 45% narrower than by G₀W₀ in our tests."], "values": {"r²SCAN_gap_without_the_coupling_eV": 3.41, "r²SCAN_gap_with_the_coupling_eV": 3.41, "valence_top_at": "Γ", "conduction_bottom_at": "Γ", "valence_spin_splitting_meV": 0, "valence_spin_splitting_coefficient_α_eV_Å": 0, "conduction_spin_splitting_meV": 0, "conduction_spin_splitting_coefficient_α_eV_Å": 0}, "structure": {"cell": {"a": 26.669, "b": 6.418, "c": 7.01, "beta": 102.06}, "sites": [["C", "4e", 0, 0.1644, 0.25], ["C", "8f", 0.0427, 0.1627, 0.7509], ["C", "8f", 0.0455, 0.0549, 0.2551], ["C", "8f", 0.0949, 0.1595, 0.2605], ["C", "8f", 0.097, 0.3535, 0.1711], ["C", "8f", 0.141, 0.0643, 0.3516], ["C", "8f", 0.1438, 0.4481, 0.17], ["C", "8f", 0.1877, 0.1595, 0.3505], ["C", "8f", 0.1893, 0.3509, 0.2588], ["H", "4e", 0, 0.3338, 0.25], ["H", "8f", 0.0617, 0.4276, 0.0974], ["H", "8f", 0.0768, 0.2534, 0.7469], ["H", "8f", 0.1404, 0.0833, 0.9261], ["H", "8f", 0.1447, 0.4029, 0.598], ["H", "8f", 0.2229, 0.0842, 0.4234], ["H", "8f", 0.2258, 0.4246, 0.2572], ["N", "4e", 0, 0.7296, 0.25]], "relaxed_in": "r²SCAN+rVV10", "starting_structure": "a measured one from the Crystallography Open Database"}, "ground_state": {"method": "r²SCAN+rVV10", "program": "dft", "energy_above_hull_meV_per_atom": 168, "magnetic_order": "none"}, "notes_on_the_results": {"notes": ["Without the coupling, neither edge is a threefold level that lies clear of the other bands, so no split-off energy is given.", "The remaining notes are on the crystal's structure and ground state.", "Its volume ends 7% smaller than in the measured structure from which it began. The calculation leaves out thermal and zero-point expansion.", "The crystal's relaxation began in space group P-1 with 62 atoms in the primitive cell, and ended within 0.03 Å of the higher symmetry of space group C2/c."]}, "run_times": {"this_property": ["r²SCAN single point, 2 runs (62 atoms): 8 s (24 k-points) and 17 s (90 k-points) on 16 vCPUs (AMD EPYC).", "r²SCAN single point with band energies, 2 runs (62 atoms, 24 k-points): 16 s (bands at 30 k-points) and 22 s (bands at 103 k-points) on 16 vCPUs (AMD EPYC).", "r²SCAN+SOC single point with band energies (62 atoms, 24 k-points, with a search for the band edges over many further k-points): 19 s on 16 vCPUs (AMD EPYC).", "Together these used 22 vCPU-minutes."]}}